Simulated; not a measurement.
{"material": "amorphous SiO₂/largely crystalline HfO₂ with an oxide layer of 75% Sc and 25% Ti", "family": "dipole layers between amorphous silica and largely crystalline hafnia", "design": {"dopant": "Ti", "codopant": "Sc", "share": 75}, "added_cations_1e14_per_cm2": {"Sc": 5.44, "Ti": 1.81}, "method": "Learned potentials made this structure. NEP89 quenched the two films, and PET-MAD relaxed them, and then, with every mass set to 25 u, melted the middle of the stack at 5000 K, held it at 3200 K for 4.5 ps, cooled it to 1400 K in 9 ps and then to 100 K, and relaxed it. r²SCAN at 500 eV (PAW, Γ point, dipole correction) then relaxed it for up to 12 steps, towards 0.12 eV/Å. Atoms tagged 0 stayed where the potentials put them, and those tagged 2 moved as one body. The undoped stacks' and crystalline oxides' values were calculated beforehand in the DFT code, with the same PAW files. A threshold shift is the vacuum step of a blank, which is the same stack with a layer of HfO₂, less this stack's.", "check_against_measurements": "This method missed its check: for six elements, differences between mean shifts were 0.32 V off, where 0.25 was allowed and predicting no change gives 0.44. That supports a large change's direction, and not its size. The other quantities are unchecked. Measured with Sc alone, in other stacks: −0.05 V for a whole film of its oxide, with fixed charge taken out (Adachi et al., ECS Transactions 11(4), 157, 2007). Measured with Ti alone, in other stacks: about +0.25 V for 1 nm of its oxide (Maeng et al., Applied Physics Letters 96, 082905, 2010).", "limits": "There is no silicon channel, gate metal or fixed charge, and the layer was put at the interface by hand. The potentials have no explicit long-range electrostatics. PET-MAD's energies favour large dipoles more than r²SCAN's do, so it probably exaggerates differences between layers. The slab's free faces can set its gap. The melt's height is fixed by an assumed volume for each oxide, which the added thickness mostly repeats.", "note": "This is one small glass. Its step scatters from glass to glass by 0.6 to 1.2 V, depending on the layer, so only the mean of many is a prediction. A state's shares are as the DFT code divides it among the atoms, and another division would give other shares.", "zero_of_the_shifts": "The blank only adds HfO₂ to HfO₂, which should shift nothing, yet its vacuum step lies 0.26 ± 0.05 V from that of the stack with no layer, for an unknown cause. So the zero of these shifts is unsure by about that much, and those from the blank were mostly more negative than the measured ones. This layer's mean shift is negative from the blank and positive from the stack with no layer, so the calculation doesn't show which way it moves a threshold.", "threshold_shift_of_all_cells_V": {"mean": -0.134, "standard_error": 0.06, "cells": 128, "mean_from_the_stack_with_no_layer": 0.131}, "r2SCAN": {"vacuum_step_hafnia_less_silica_eV": -0.427, "slab_gap_eV": 3.118, "highest_filled_state_shares": {"O": 0.96, "Si": 0.0, "Hf": 0.04, "Ti": 0.0, "Sc": 0.0}, "lowest_empty_state_shares": {"O": 0.2, "Si": 0.0, "Hf": 0.03, "Ti": 0.7, "Sc": 0.07}, "threshold_shift_V": -0.924, "largest_force_left_eV_per_angstrom": 0.1, "dopants": {"Sc": {"effective_coordination_number": 4.61, "oxygen_bond_angstrom": 2.078, "share_of_its_oxygens_on_Si": 0.25, "share_of_its_oxygens_on_Hf": 0.71}, "Ti": {"effective_coordination_number": 4.14, "oxygen_bond_angstrom": 1.854, "share_of_its_oxygens_on_Si": 0.11, "share_of_its_oxygens_on_Hf": 0.67}}, "Si_O_Si_bridges": 45, "oxygens_on_one_Si": 6, "O_O_bonds": 0}, "structure_from_the_learned_potentials": {"cell_angstrom": [10.5, 10.5, 28.0], "elements": "O O O O Si O O Si O Si O Si O O O O O Si Si O O Si Si Si O Si O O O Si O O O Si Si O O O Si O Si O O Si O Si O O Si O O O O O Si O O O O O O Si O Si Si O O O Si O O Si O O Hf O O O O O Hf O Hf Hf O O O Hf Hf O Hf Hf O O Hf Hf O O O O O O O O O Hf O O Hf Hf O O O O O O O Hf O O O Hf Hf Hf O Hf Hf O O O Hf O O O Hf O O O Hf O Hf O Hf O Ti Sc O Sc Sc O O O O Sc O Sc O O Sc O O O Ti O O", "tags": "111010101100111010101010011111110101000001110000000000011001110011110001112212122212112122222111111122121221212212112121112111222212211221112122111111111111111111111", "positions_angstrom": [[2.837, 5.592, 11.137], [7.788, 8.418, 9.324], [9.782, 2.254, 11.867], [5.884, 2.443, 5.297], [0.762, 1.827, 11.337], [0.564, 1.267, 5.212], [7.163, 2.096, 12.094], [8.22, 1.629, 8.098], [8.836, 6.098, 9.262], [4.458, 5.37, 10.898], [4.979, 0.571, 7.063], [3.121, 4.092, 7.48], [6.797, 10.244, 10.898], [0.635, 9.277, 9.655], [0.9, 8.234, 12.213], [8.508, 2.124, 5.058], [9.191, 9.443, 11.371], [9.2, 8.319, 5.675], [1.545, 8.252, 8.812], [8.0, 7.351, 5.069], [5.618, 1.328, 9.33], [5.835, 0.018, 8.316], [7.742, 8.905, 10.861], [1.862, 1.843, 8.575], [3.276, 1.653, 5.429], [4.432, 7.76, 8.872], [8.396, 1.912, 9.659], [2.888, 4.948, 8.831], [0.374, 4.711, 10.368], [1.755, 5.457, 9.913], [8.264, 4.179, 10.902], [1.114, 6.78, 9.3], [7.012, 6.582, 7.346], [9.356, 5.374, 10.627], [3.934, 6.487, 5.967], [3.06, 8.441, 9.372], [9.583, 1.3, 7.294], [5.411, 6.386, 5.273], [4.66, 1.943, 6.247], [0.157, 7.94, 5.025], [6.974, 6.236, 5.744], [0.978, 0.289, 11.784], [3.161, 1.928, 9.533], [8.416, 2.593, 11.107], [1.915, 0.639, 7.483], [9.534, 1.0, 5.691], [1.792, 3.168, 7.612], [2.84, 7.321, 5.108], [8.152, 7.243, 8.306], [7.395, 0.229, 7.909], [2.162, 9.77, 5.222], [4.149, 7.168, 7.409], [7.429, 4.682, 5.426], [3.195, 5.057, 6.192], [1.643, 8.293, 5.605], [4.777, 1.583, 11.68], [4.952, 6.584, 9.899], [9.048, 9.944, 5.424], [7.467, 2.858, 7.339], [9.368, 6.18, 12.032], [5.035, 5.46, 12.443], [6.158, 0.725, 11.994], [4.41, 3.12, 7.336], [1.981, 0.748, 5.838], [4.587, 2.229, 10.176], [0.704, 1.844, 9.696], [5.411, 9.042, 8.731], [1.842, 2.828, 12.017], [7.337, 3.072, 5.731], [9.196, 7.953, 7.278], [1.437, 8.235, 7.202], [0.319, 9.387, 11.268], [2.385, 2.845, 17.087], [0.438, 8.752, 19.23], [2.214, 0.42, 22.547], [0.462, 6.818, 22.971], [7.144, 5.482, 18.847], [2.218, 9.666, 20.962], [8.962, 8.551, 17.119], [5.715, 9.674, 20.959], [9.213, 0.421, 22.544], [5.714, 7.146, 21.16], [0.347, 6.219, 16.599], [5.714, 0.423, 22.543], [7.632, 8.583, 19.33], [0.261, 0.094, 15.23], [5.714, 1.896, 21.153], [9.068, 9.454, 15.403], [7.465, 8.26, 21.443], [7.465, 4.378, 22.916], [5.714, 5.673, 22.548], [0.466, 3.006, 21.445], [3.966, 4.377, 22.919], [3.769, 0.281, 15.586], [9.051, 4.238, 18.684], [0.45, 1.937, 16.482], [8.952, 2.311, 15.197], [5.596, 2.288, 17.437], [7.235, 10.298, 15.704], [7.713, 3.874, 16.862], [0.464, 4.376, 22.916], [9.215, 7.142, 21.15], [10.237, 3.922, 16.89], [7.467, 6.82, 22.97], [1.196, 2.727, 14.755], [7.465, 3.01, 21.442], [2.214, 7.139, 21.156], [4.305, 5.207, 18.391], [3.963, 8.258, 21.446], [2.344, 4.044, 18.7], [7.465, 9.628, 22.918], [0.463, 9.625, 22.913], [7.58, 2.974, 19.324], [2.214, 1.889, 21.155], [3.741, 8.282, 19.275], [2.566, 8.476, 17.106], [3.962, 6.819, 22.975], [7.334, 1.732, 16.464], [9.216, 1.892, 21.155], [1.876, 5.82, 17.788], [3.949, 3.0, 19.402], [5.753, 3.857, 18.843], [3.964, 3.009, 21.444], [3.856, 6.669, 13.977], [5.784, 7.658, 17.114], [2.18, 9.524, 18.84], [2.214, 5.669, 22.548], [5.714, 4.424, 20.961], [3.964, 1.569, 22.971], [3.966, 9.627, 22.92], [2.047, 9.57, 15.549], [7.463, 1.57, 22.968], [9.212, 9.669, 20.96], [9.885, 5.527, 14.936], [7.505, 7.232, 17.977], [9.215, 4.419, 20.958], [0.464, 1.567, 22.974], [0.438, 3.397, 19.28], [3.963, 6.988, 17.609], [3.87, 3.458, 14.191], [9.214, 5.672, 22.542], [9.396, 6.162, 17.936], [0.465, 8.255, 21.442], [2.217, 4.418, 20.963], [8.72, 4.098, 15.333], [5.339, 9.428, 14.828], [0.662, 7.869, 15.389], [7.388, 6.748, 13.287], [0.154, 6.922, 13.456], [7.377, 4.68, 14.072], [9.122, 0.962, 17.495], [5.897, 10.42, 13.318], [1.545, 0.353, 17.448], [9.201, 9.789, 18.834], [3.789, 6.151, 15.774], [4.122, 2.214, 15.954], [3.306, 8.565, 14.273], [6.06, 2.292, 14.946], [5.859, 3.492, 13.439], [7.069, 7.748, 11.706], [4.867, 3.84, 10.388], [5.733, 7.515, 14.205], [2.131, 3.706, 13.625], [1.93, 5.59, 13.7], [8.768, 8.014, 14.113]]}, "structure_after_r2SCAN": {"cell_angstrom": [10.5, 10.5, 28.0], "elements": "O O O O Si O O Si O Si O Si O O O O O Si Si O O Si Si Si O Si O O O Si O O O Si Si O O O Si O Si O O Si O Si O O Si O O O O O Si O O O O O O Si O Si Si O O O Si O O Si O O Hf O O O O O Hf O Hf Hf O O O Hf Hf O Hf Hf O O Hf Hf O O O O O O O O O Hf O O Hf Hf O O O O O O O Hf O O O Hf Hf Hf O Hf Hf O O O Hf O O O Hf O O O Hf O Hf O Hf O Ti Sc O Sc Sc O O O O Sc O Sc O O Sc O O O Ti O O", "tags": "111010101100111010101010011111110101000001110000000000011001110011110001112212122212112122222111111122121221212212112121112111222212211221112122111111111111111111111", "positions_angstrom": [[2.85, 5.577, 11.118], [7.79, 8.416, 9.313], [9.799, 2.254, 11.86], [5.884, 2.443, 5.297], [0.77, 1.803, 11.324], [0.564, 1.267, 5.212], [7.182, 2.067, 12.061], [8.22, 1.629, 8.098], [8.844, 6.084, 9.234], [4.468, 5.337, 10.848], [4.979, 0.571, 7.063], [3.121, 4.092, 7.48], [6.806, 10.227, 10.855], [0.624, 9.281, 9.627], [0.916, 8.19, 12.146], [8.508, 2.124, 5.058], [9.195, 9.427, 11.362], [9.2, 8.319, 5.675], [1.544, 8.249, 8.81], [8.0, 7.351, 5.069], [5.626, 1.329, 9.316], [5.835, 0.018, 8.316], [7.747, 8.888, 10.854], [1.862, 1.843, 8.575], [3.276, 1.653, 5.429], [4.431, 7.761, 8.871], [8.416, 1.893, 9.654], [2.89, 4.959, 8.816], [0.382, 4.681, 10.318], [1.757, 5.454, 9.9], [8.27, 4.161, 10.868], [1.11, 6.779, 9.298], [7.012, 6.582, 7.346], [9.369, 5.346, 10.585], [3.934, 6.487, 5.967], [3.057, 8.434, 9.375], [9.583, 1.3, 7.294], [5.411, 6.386, 5.273], [4.66, 1.943, 6.247], [0.157, 7.94, 5.025], [6.974, 6.236, 5.744], [0.977, 0.265, 11.771], [3.163, 1.902, 9.524], [8.434, 2.58, 11.094], [1.915, 0.639, 7.483], [9.534, 1.0, 5.691], [1.792, 3.168, 7.612], [2.84, 7.321, 5.108], [8.152, 7.243, 8.306], [7.395, 0.229, 7.909], [2.162, 9.77, 5.222], [4.149, 7.168, 7.409], [7.429, 4.682, 5.426], [3.195, 5.057, 6.192], [1.643, 8.293, 5.605], [4.797, 1.575, 11.661], [4.956, 6.575, 9.879], [9.048, 9.944, 5.424], [7.467, 2.858, 7.339], [9.401, 6.14, 11.988], [5.07, 5.383, 12.375], [6.172, 0.699, 11.963], [4.41, 3.12, 7.336], [1.981, 0.748, 5.838], [4.588, 2.214, 10.16], [0.7, 1.826, 9.684], [5.406, 9.042, 8.722], [1.88, 2.797, 11.953], [7.337, 3.072, 5.731], [9.196, 7.953, 7.278], [1.437, 8.235, 7.202], [0.321, 9.367, 11.244], [2.48, 2.65, 16.969], [0.57, 8.523, 19.096], [2.349, 0.177, 22.414], [0.597, 6.576, 22.838], [7.286, 5.296, 18.768], [2.352, 9.424, 20.83], [9.052, 8.382, 17.004], [5.85, 9.431, 20.827], [9.348, 0.178, 22.412], [5.85, 6.904, 21.027], [0.459, 6.094, 16.51], [5.849, 0.181, 22.411], [7.768, 8.354, 19.21], [0.384, -0.002, 15.117], [5.849, 1.654, 21.021], [9.192, 9.348, 15.324], [7.6, 8.018, 21.31], [7.6, 4.136, 22.784], [5.849, 5.43, 22.415], [0.601, 2.763, 21.312], [4.1, 4.135, 22.787], [3.888, 0.129, 15.539], [9.173, 4.06, 18.591], [0.549, 1.787, 16.399], [9.001, 2.182, 15.065], [5.706, 2.103, 17.332], [7.326, 10.156, 15.598], [7.774, 3.742, 16.752], [0.599, 4.133, 22.784], [9.35, 6.899, 21.018], [10.297, 3.741, 16.786], [7.602, 6.578, 22.837], [1.223, 2.676, 14.672], [7.6, 2.768, 21.31], [2.349, 6.896, 21.024], [4.426, 4.986, 18.232], [4.098, 8.016, 21.314], [2.478, 3.844, 18.588], [7.6, 9.386, 22.785], [0.598, 9.383, 22.781], [7.716, 2.759, 19.18], [2.349, 1.646, 21.023], [3.864, 8.048, 19.154], [2.694, 8.282, 16.98], [4.097, 6.576, 22.842], [7.443, 1.583, 16.358], [9.35, 1.65, 21.023], [1.989, 5.618, 17.669], [4.079, 2.791, 19.272], [5.885, 3.67, 18.728], [4.099, 2.767, 21.312], [3.939, 6.588, 13.876], [5.897, 7.469, 17.013], [2.313, 9.303, 18.721], [2.349, 5.427, 22.416], [5.849, 4.182, 20.829], [4.099, 1.326, 22.838], [4.101, 9.385, 22.787], [2.149, 9.445, 15.475], [7.598, 1.328, 22.836], [9.347, 9.427, 20.827], [9.954, 5.427, 14.873], [7.626, 7.025, 17.849], [9.35, 4.176, 20.826], [0.599, 1.325, 22.842], [0.57, 3.16, 19.139], [4.083, 6.784, 17.492], [3.925, 3.342, 14.138], [9.349, 5.429, 22.41], [9.526, 5.987, 17.841], [0.6, 8.013, 21.309], [2.352, 4.175, 20.831], [8.794, 3.969, 15.245], [5.436, 9.314, 14.772], [0.717, 7.782, 15.322], [7.475, 6.667, 13.229], [0.224, 6.851, 13.41], [7.44, 4.61, 14.006], [9.242, 0.769, 17.343], [5.922, 10.362, 13.261], [1.64, 0.151, 17.357], [9.334, 9.573, 18.722], [3.916, 5.996, 15.642], [4.236, 2.064, 15.872], [3.375, 8.46, 14.176], [6.145, 2.18, 14.853], [5.906, 3.436, 13.411], [7.086, 7.714, 11.676], [4.866, 3.824, 10.311], [5.811, 7.419, 14.131], [2.196, 3.64, 13.581], [1.979, 5.519, 13.668], [8.85, 7.928, 14.035]]}, "run_times": ["melt and quench of 2 cells with the learned potential PET-MAD, 64 runs (165 atoms): 2,443 to 5,454 s each on 4 vCPUs (AMD EPYC, Intel Xeon).", "r²SCAN relaxation, 128 runs (165 atoms): 82 to 1,142 s each on 16 vCPUs (AMD EPYC, Intel Xeon).", "HSE06 single point, 4 runs (165 atoms): 401 to 666 s each on 16 vCPUs (AMD EPYC)."]}